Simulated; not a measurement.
{"formula": "KBr", "space_group": "Fm-3m", "property": "sound speeds, the Debye temperature, and rough estimates of the thermal conductivity", "method": {"name": "Christoffel's equation for sound, starting from the crystal as relaxed in rev-vdW-DF2", "program": "VASP 6.6.1", "run_in": "rev-vdW-DF2", "by_quantity": ["Debye temperature, longitudinal speed of sound, transverse speed of sound: rev-vdW-DF2, from the elastic constants"], "in_general": "The elastic constants, from strained cells in the ground state's own method, give the speeds and the Debye temperature. Cahill's model gives the conductivity of a glass, and Slack's formula a rough one for the crystal, with no scattering calculated and the anharmonicity guessed from Poisson's ratio. In our test on 51 measured crystals, with r²SCAN's elastic constants, Slack's was typically off by a factor of 2.6, either way. The ground state's own program gives the stresses. Our own scripts fit the elastic constants to them, and apply the published formulas."}, "values": {"longitudinal_sound_speed_of_a_polycrystal_in_km/s": 3.15, "shear_sound_speed_of_a_polycrystal_in_km/s": 1.77, "Debye_mean_of_the_sound_speeds_in_km/s": 1.88, "highest_sound_speed_in_any_direction_in_km/s": 3.82, "lowest_sound_speed_in_any_direction_in_km/s": 1.34, "acoustic_impedance_of_a_polycrystal_in_MRayl": 8.8, "Debye_temperature_from_the_elastic_constants_in_K": 170, "least_lattice_thermal_conductivity_at_300_K_by_Cahill's_model_in_W/(m_K)": 0.34, "lattice_thermal_conductivity_at_300_K_by_Slack's_formula_in_W/(m_K)": 2.5}, "structure": {"cell": {"a": 6.57}, "sites": [["K", "4a", 0, 0, 0], ["Br", "4b", 0.5, 0.5, 0.5]], "relaxed_in": "rev-vdW-DF2", "starting_structure": "a measured one from the Crystallography Open Database"}, "notes_on_the_results": {"notes": ["Sound, from the elastic constants by VASP's rev-vdW-DF2: in a polycrystal 3.15 km/s lengthwise and 1.77 in shear, from a bulk modulus of 16.1 GPa, a shear modulus of 8.7 GPa and a density of 2.79 g/cm³. Its acoustic impedance is 8.8 MRayl.", "The three waves' speeds in km/s are 3.82, 1.34 and 1.34 along a. Over all directions they range from 1.34 to 3.82.", "Debye temperature: 170 K, from a mean speed of 1.88 km/s, which is over the single crystal's directions and weights the slowest waves most.", "Cahill's model gives 0.34 W/(m K) at 300 K for the conductivity that its lattice would have as a glass, which is roughly the least that it could have.", "Slack's formula gives 2.5 W/(m K) at 300 K, for 2 atoms in the primitive cell and a Grüneisen parameter of 1.60, which is only guessed from Poisson's ratio, 0.27. No scattering of phonons was calculated."]}, "run_times": {"this_calculation": ["The learned potential PET-OMat, finite-difference Hessian to precondition DFT's relaxation, 2 runs (2 atoms): 1 s each on 4 vCPUs (AMD EPYC).", "VASP, rev-vdW-DF2 relaxation in a fixed cell for the elastic constants, 2 runs (2 atoms, 7×7×7 k-mesh, 1 step): 14 to 21 s each on 16 vCPUs (AMD EPYC).", "Together these used 9.5 vCPU-minutes."]}}